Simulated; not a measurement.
{"film": "amorphous In–Ga–Zn oxide (In:Ga:Zn = 2:1:3)", "defect": "two H in an oxygen vacancy", "method": "Plane-wave PAW DFT in VASP 6.6.1, with the potentials In_d, Ga_d_GW, Zn, O and H, at 450 eV, in a periodic amorphous cell of about 72 metal atoms, made self-consistent at the one k-point (¼, ¼, ¼). Each run begins with a rough one in PBEsol, which in a charged cell gives a BRMIX warning, as it starts from neutral atoms. Every run is a single point at a structure that r²SCAN relaxed in our DFT code, in a cell that a learned potential had quenched. A defect's structure is a minimum from a search about one site. It needn't be the lowest there, nor its charge the stable one. The cell has one defect for about 100 O, and a uniform background cancels any charge. Its O are matched to the perfect film's by the least movement, which also names any vacant site, and a distance from the defect is from the nearest of that site and its H. r²SCAN and LAK are meta-GGAs, and HSE06 is a screened hybrid. A shift is a core electron's binding energy, as XPS sees it, less its element's mean in the perfect cell. An initial-state shift has no hole, and is that of the depth of r²SCAN's 1s level, for the metals too. A shift with the hole comes from the cost in total energy of taking an electron from one atom's O 1s, In 3d, Ga 2p or Zn 2p shell and out of the cell, while the valence electrons relax, without spin, and the atoms and the other core electrons are held. That cost less the 1s level's depth is set against its mean over eight O, or two atoms of that metal, drawn at random from the perfect cell, and the difference is added to the initial-state shift. A defect's cell is aligned with the perfect one on the levels of the half of the atoms that lie furthest from the defect. The atoms described are any hydroxyl's O, the nearest metal to any H on metal and, where electrons are trapped, the nearby metal or pair of metals whose spheres gain most s electrons in r²SCAN. Beside an H, those must also match the metals that hold the electrons in our DFT code. If that leaves no O or no metal, the most changed one is added, which is that within 4 Å whose 1s level the defect moves most, up or down. In, Ga and Zn count as bonded to O within 2.65, 2.35 and 2.5 Å, and to H within 2.45, 2.2 and 2.25, and H to O within 1.3.", "film's_making": "The film is modelled by 7 cubic, periodic and stoichiometric cells of 162 atoms, with no surface and no hydrogen of their own. A learned potential cooled each from a melt, at 10 K/ps from 1,900 to 700 K, at no pressure. 3 more of this film's cells were dropped for beginning to crystallise. r²SCAN relaxed the cells to zero pressure, though a cube keeps a shear stress of about 1 GPa, and aged them: it put a vacancy (neutral, and +2) or a proton at each O, or a hydride beside each metal atom, relaxed, undid that and relaxed again, and kept any form that was over 0.04 eV lower with no O–O or metal–metal bond. A wider search can still find lower ones. A sputtered or ALD film isn't made so, and its structure may differ.", "known_errors": "An initial-state shift can have the wrong sign beside a defect: in our first 450 or so defects, r²SCAN's hole added 0.4 to 1.0 eV at a hydroxyl, and took 0.3 to 1.0 eV from a metal with trapped electrons, 0.2 ± 0.1 from a hydride's metal and 0.1 ± 0.2 from an O beside a vacancy. Beside a charged defect that was alone, with no free carriers, the shifts would be roughly 0.2 eV higher for each positive charge and lower for each negative one, which can be 100% of them, and that isn't added. The few drawn atoms leave the zero of the shifts with a hole unsure by about 0.04 eV, or 8% of a shift of 0.5 eV. In five defects' cells, a cutoff of 600 eV or four k-points moved r²SCAN's shifts by at most 0.01 eV, or 2% of their mean size. Between gases, such shifts were within about 5% of those of PySCF with all electrons, though each metal had only two or three gases. No larger cell was tried, and no second code has repeated a film.", "lab_check": "Against hydroxyls' measured O 1s shifts in eight crystalline hydroxides and oxyhydroxides, r²SCAN's were 14% (0.16 eV) off on average, mostly too small, which passes our bar of 25%. LAK's and HSE06's were 12% off. In amorphous InGaZnO₄, ZnGa₂O₄ and ZnAl₂O₄, seven separations of O 1s from a metal's line, less the same in that metal's own oxide, were 92% (0.23 eV) off in r²SCAN, which misses that bar, though the sources themselves scatter by 0.1 to 0.3 eV. The shifts of metal–metal bonds in GaSe and InSe had the right sign and were 33% too small, but are too few for a test. No shift at a vacancy or a hydride was checked.", "series": "XPS shifts: pairs of H in oxygen vacancies in amorphous In–Ga–Zn oxide (In:Ga:Zn = 2:1:3)", "cell": {"name": "cell 6, site 119", "atoms_with_no_defect": "In24 Ga12 Zn36 O90", "side_Å": 12.56, "film's_density_g/cm³": 6.06}, "charge": "+2", "hydrogen_is": "one H on metal and a hydroxyl", "metals_about_the_vacant_site_in_the_perfect_film": "In3Zn", "atoms_within_4_Å_of_the_defect_or_described_below,_by_their_numbers_in_this_cell,_xyz_in_Å": "the vacant site: -0.13 0.41 -0.07; H 161: 0.00 0.00 0.00; H 162: -1.88 2.73 -0.68; O 140: -1.96 2.03 -1.45; O 119: -1.60 3.78 0.32; In 10: 0.13 -1.23 -1.27; Zn 40: 1.69 1.32 0.96; O 92: 0.07 1.41 2.00; In 20: -1.21 -0.31 2.00; In 11: 0.00 2.24 -2.12; Zn 66: -2.88 0.48 -0.45; O 80: 0.15 -1.97 1.70; Zn 63: -1.71 2.72 1.92; Zn 69: -4.07 2.52 -2.08; Zn 36: -3.33 4.73 0.16; O 79: 0.92 0.44 -2.52; O 122: -2.16 -1.17 -1.16; O 139: -2.74 1.06 1.41; O 141: 1.35 2.82 -0.48; Zn 58: 0.25 4.31 0.42; O 156: -3.91 4.47 -1.76; Zn 41: -2.29 4.73 -2.86; O 150: -4.59 1.30 -0.67; O 93: 3.00 -0.14 0.69; O 130: -0.29 4.14 -2.99; O 136: 1.94 -2.38 -0.70; In 17: 2.23 -2.03 1.52; Zn 38: -4.69 1.86 1.33; O 105: -4.73 3.92 1.22; Zn 50: -2.54 -2.63 0.21; Zn 52: 3.42 -1.08 -1.01; O 100: -2.62 -1.92 1.96; O 152: 0.08 -2.42 -2.97; O 85: -4.01 1.56 -3.80; O 108: -0.78 1.69 -4.35; O 102: -1.15 -3.79 -0.50", "atoms": [{"line": "O 1s of atom 140", "is": "a hydroxyl's O", "neighbours_(and_how_many_O_each_metal_has)": "Zn at 2.06 Å (4 O), In at 2.08 Å (5 O), Zn at 2.26 Å (5 O); H at 1.039 Å", "from_the_defect_Å": 1.04, "in_the_perfect_film": "Zn at 2.04 Å (4 O), Ga at 2.06 Å (5 O), In at 2.08 Å (6 O), Zn at 2.13 Å (5 O)", "moved_from_there_Å": 0.94, "initial-state_shift_in_r²SCAN_eV": 0.64, "of_which_the_change_from_the_perfect_film_eV": 0.89, "shift_with_the_hole_eV": {"r²SCAN": 1.1, "LAK": 1.21, "HSE06": 1.11}}, {"line": "In 3d of atom 10", "is": "the nearest metal to an H on metal", "neighbours": "O at 2.07, 2.22, 2.24 and 2.29 Å; H at 1.78 Å; nearest metal In at 3.29 Å", "from_the_defect_Å": 1.78, "in_the_perfect_film": "O at 2.05, 2.08, 2.21, 2.23 and 2.26 Å; nearest metal Zn at 3.29 Å", "moved_from_there_Å": 0.16, "initial-state_shift_in_r²SCAN_eV": 0.58, "of_which_the_change_from_the_perfect_film_eV": 0.34, "shift_with_the_hole_eV": {"r²SCAN": 0.4, "LAK": 0.41, "HSE06": 0.39}}], "other_atoms_within_4_Å": {"columns": "the atom (and its neighbours), its distance from the defect in Å, its initial-state shift in r²SCAN, and the change in that from the perfect film, in eV", "rows": ["O 119 (Zn3, was InZn3) 1.48 0.10 -0.12", "Zn 40 (4 O, was 5 O) 2.28 0.34 0.54", "O 92 (InZn3) 2.31 -0.18 0.57", "In 20 (5 O and 1 H, was 6 O) 2.36 -0.16 0.25", "In 11 (5 O, was 6 O) 2.41 0.84 0.55", "Zn 66 (4 O) 2.48 0.08 0.26", "O 80 (In2Ga) 2.60 0.10 0.04", "Zn 63 (4 O) 2.61 0.01 0.15", "Zn 69 (5 O) 2.61 -0.34 0.23", "Zn 36 (4 O) 2.61 -0.01 -0.20", "O 79 (In2Zn2) 2.67 0.50 0.49", "O 122 (InGaZn2) 2.71 0.69 0.25", "O 139 (InZn3) 2.81 -0.28 0.24", "O 141 (InGaZn2) 2.86 1.10 0.38", "Zn 58 (4 O) 2.87 0.51 0.07", "O 156 (GaZn3) 2.88 0.32 0.04", "Zn 41 (4 O) 2.99 0.14 0.19", "O 150 (InZn3) 3.07 -0.48 0.18", "O 93 (In2Zn2) 3.08 0.37 0.08", "O 130 (InGaZn2) 3.13 0.79 0.34", "O 136 (In3Zn) 3.15 0.28 -0.01", "In 17 (6 O) 3.38 0.09 -0.02", "Zn 38 (5 O) 3.57 -0.39 0.14", "O 105 (In2Zn2) 3.63 -0.06 -0.03", "Zn 50 (4 O) 3.67 -0.03 0.07", "Zn 52 (4 O) 3.72 0.55 -0.05", "O 100 (In2Zn2) 3.79 -0.24 0.07", "O 152 (In4) 3.83 0.02 -0.04", "O 85 (InGaZn2) 3.96 0.61 0.53", "O 108 (InGa2Zn, was Ga2Zn) 3.96 0.87 1.01", "O 102 (InGaZn) 3.99 0.06 0.07"]}, "initial-state_shifts_in_r²SCAN_of_the_cell's_88_O_other_than_a_hydroxyl's": {"mean_change_from_the_perfect_film_of_the_18_within_4_Å_eV": 0.23, "greatest_eV": {"here": 1.1, "at_the_same_sites_in_the_perfect_film": 0.96}, "number_over_+0.8_eV": {"here": 3, "at_the_same_sites_in_the_perfect_film": 1}}, "rough_addition_to_the_shifts_beside_the_defect_if_it_were_alone,_with_no_background_or_free_carriers,_as_a_point_charge_in_the_film's_calculated_static_permittivity_eV": 0.38, "mean_seconds_for_one_hole_on_16_vCPUs,_with_the_last_two_starting_from_r²SCAN's_orbitals": {"the start in PBEsol": 254, "r²SCAN": 430, "LAK": 533, "HSE06": 2798}, "run_times": ["r²SCAN ground state, with core levels and field gradients, in VASP, 2 runs (162 to 163 atoms): 602 to 612 s each on 16 vCPUs (AMD EPYC, Intel Xeon).", "single points with a core hole in r²SCAN, then LAK, then HSE06, in VASP, 2 runs (163 atoms): 3,543 to 4,490 s each on 16 vCPUs (AMD EPYC).", "LAK ground state, with core levels and field gradients, in VASP (163 atoms): 731 s on 16 vCPUs (AMD EPYC).", "HSE06 ground state, with core levels and field gradients, in VASP (163 atoms): 3,465 s on 16 vCPUs (AMD EPYC)."]}